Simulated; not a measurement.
{"formula": "Zr3IrZn2", "space_group": "P-3m1", "property": "plasma frequency and Fermi velocity", "method": {"name": "r²SCAN", "program": "The DFT code and BoltzTraP2 26.3.1", "known_error": "In our tests on 28 metals, its plasma frequencies missed the measured ones by 13% in the median and were mostly too high, most of all in the magnets Fe and FeSn, at 1.7 and 2.6 times the measured."}, "notes": ["BoltzTraP2 interpolated the bands from 1588 irreducible k-points. The sums over the Fermi surface are at 300 K, without spin–orbit coupling. The plasma frequency is Drude's, unscreened. All electrons are taken to have one mean free path λ, which isn't calculated. Correlations that make electrons heavier are left out."], "values": {"plasma_frequency_eV": 3.11, "rms_fermi_velocity_1e5_m_per_s": 3.26, "resistivity_times_mean_free_path_1e-16_ohm_m2": 17.3, "lowest_plasma_frequency_eV": 3.1, "highest_plasma_frequency_eV": 3.11, "resistivity_times_mean_free_path_along_best_axis_1e-16_ohm_m2": 16.7, "resistivity_times_mean_free_path_along_worst_axis_1e-16_ohm_m2": 18.6}, "structure": {"cell": {"a": 4.674, "c": 5.754}, "sites": [["Zr", "1a", 0, 0, 0], ["Zr", "2d", "1/3", "2/3", 0.3335], ["Ir", "1b", 0, 0, 0.5], ["Zn", "2d", "1/3", "2/3", 0.8346]], "relaxed_in": "r²SCAN", "starting_structure": "a calculated one from the Alexandria database"}, "ground_state": {"method": "r²SCAN", "program": "dft", "energy_above_hull_meV_per_atom": 86, "magnetic_order": "none"}, "notes_on_the_results": {"notes": ["The plasma frequency is 3.11 eV in the ab plane and 3.10 along c, with a root mean square of 3.11. On their own k-mesh, these sums have 0.63 states per eV and atom at the Fermi level.", "The resistivity times λ is 16.7 × 10⁻¹⁶ Ω m² in the ab plane and 18.6 along c, with a harmonic mean of 17.3."]}, "run_times": {"this_property": ["r²SCAN single point with band energies, 2 runs (6 atoms, 525 k-points): 11 s (bands at 94 k-points) and 18 s (bands at 231 k-points) on 4 vCPUs (AMD EPYC).", "r²SCAN single point with band energies, 5 runs (6 atoms, 525 k-points): from 7 s (bands at 320 k-points) to 18 s (bands at 1,588 k-points) on 16 vCPUs (AMD EPYC), summing to 51 s.", "BoltzTraP2, band interpolation and Boltzmann transport, 4 runs (6 atoms): from 3 s (6 bands, 94 irreducible k-points) to 15 s (7 bands, 1,588 irreducible k-points) on 4 vCPUs (Intel Xeon), summing to 25 s.", "Together these used 17 vCPU-minutes."]}}